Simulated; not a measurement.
{"title": "Ge₂H₆(g) → GeH₃* + GeH₃*, at whichever two nearby dimer atoms give the lowest path (bare Si and bare Si) on Ge(001)-2×1, with its top layer of Si", "sort": "dissociative adsorption", "process": "epitaxy on Ge from the vapour, or its doping, pretreatment or contamination", "equation": "Ge₂H₆(g) → GeH₃* + GeH₃*", "surface": "Ge(001)-2×1, with its top layer of Si: rows of dimers, eight to a cell. It is clean. The site is whichever two nearby dimer atoms give the lowest path (Si and Si), which are bare. In the equation, * marks a group on the surface.", "molecules": ["digermane"], "series": [{"series": "dissociative adsorption, as the top layers change (reaction: Ge₂H₆(g) → GeH₃* + GeH₃*; crystal: Ge; face: (001)-2×1; cover of the other sites: none; site: whichever two nearby dimer atoms give the lowest path)", "what_changes": "the top layers", "here": "with its top layer of Si, at whichever two nearby dimer atoms give the lowest path (bare Si and bare Si)"}, {"series": "dissociative adsorption, as the reaction changes (crystal: Ge; face: (001)-2×1; cover of the other sites: none; top layers: with its top layer of Si; at whichever two nearby dimer atoms give the lowest path (bare Si and bare Si))", "what_changes": "the reaction", "here": "Ge₂H₆(g) → GeH₃* + GeH₃*"}], "method": {"slab": "The slab has 7 atomic layers, and was built at the bulk's r²SCAN+rVV10 lattice constants. Its lowest two layers are held, as is the underside's ending of H. The top's reconstruction and cover were chosen, and weren't tested against others. For this record DFT relaxed all but the 64 held atoms of the slab's 144 (Ge₉₆Si₁₆H₃₂), in a periodic cell of 16.00 by 16.00 Å at 90° (2.56 nm²) that is 27.5 Å high.", "dft": "Plane-wave PAW DFT in our DFT code, with a cutoff of 510 eV (around which the plane waves fade out), the single k-point (0.25, 0.25), Gaussian smearing of 0.02 eV and a dipole correction. Each gas is one molecule in a box, at the same cutoff. Structures were converged on r²SCAN+rVV10's own forces, to 0.03 eV/Å unless a doubt says otherwise, by our optimiser, in which a learned potential only chooses the next point. Each energy is then a single point with a search for lower electronic states, magnetic ones included. The values in HSE06-D3(BJ), rev-vdW-DF2 and RPBE are such single points on r²SCAN+rVV10's structures, and not those methods' own minima or saddles. RPBE has no dispersion term, so can put a state that dispersion binds, as it does a large adsorbed molecule, far too high.", "search": "Paths were searched with the potential PET-MAD (PET-MAD-S 1.6, learned from r²SCAN without spin), with D3(BJ) added. From 10 choices of reacting atoms it relaxed 112 poses with the bonds half made, tried to climb from 18 of them to saddles, and drove the bonds from 10 other starts, and found 5 paths, repeats included. The choices were of these sorts: the two halves go to the two atoms of one dimer; the two halves go to neighbouring atoms of two dimers in one row; the two halves go to facing atoms of two dimer rows; the two halves go to opposite ends of two neighbouring dimers. 4 of the lowest paths were then tried in DFT. The record gives one that runs downhill from the gas if there is one, and otherwise the lowest, preferring those without side reactions. Each saddle has a negative curvature in DFT, and was followed down on both sides. A lower path, or another reaction altogether, may exist. Any barrier between the gas and the path's start wasn't searched for in DFT.", "zero_point_terms": "They are harmonic, from the vibrations of 16 atoms at and around the reacting bonds, with all the others held. Each is for r²SCAN+rVV10's own states, and needn't suit a method whose value is between others. ", "warnings": "The optimiser's points go through the program's interface for dynamics, which can warn of a trajectory's energy whenever the search jumps to an unrelated structure. A real change of electronic state at a given structure shows against its single point, and is then listed as a doubt."}, "known_errors": ["This sort of step missed our check against measurements. Against 3 measured activation energies of hydrides' and HCl's sticking on Si(001) and Ge(001), with zero-point terms added and the lowest of our mechanisms for each, r²SCAN+rVV10 was off by 0.33 eV on average (98% of their mean size), and too low in each. On the same structures the error was 0.26 eV (77%) in HSE06-D3(BJ), 0.21 eV (62%) in rev-vdW-DF2, 0.19 eV (57%) in RPBE. An apparent activation energy of sticking is only a rough measure of the saddle's energy from the gas.", "In 94 random steps of this kind, a second search with two to four times the tries found a path more than 0.1 eV lower, or one with no barrier, in 6, where barriers averaged 1.0 eV. Six slower ones hadn't ended, and neither search can find a mechanism that wasn't among its routes.", "On our structures, mostly of non-metals, VASP's single points repeated 133 of r²SCAN+rVV10's barriers to 0.008 eV on average (1% of their mean size), and 159 reaction energies to 0.012 eV (1%). A finer k-mesh moved such values by under 0.01 eV on average (under 1%), and by 0.17 eV at most.", "Energies are electronic ones, extrapolated to no smearing, with no zero-point, thermal or entropy terms and no spin–orbit coupling. They hold for this slab and coverage, and the slab's size wasn't varied for this case."], "doubts": ["Some of these results are doubtful; see the notes after them."], "reacting_bonds": {"site_and_mechanism": "the two halves go to facing atoms of two dimer rows", "bonds_to_form": ["Ge145–Si10", "Ge146–Si11"], "bonds_to_break": ["Ge145–Ge146"]}, "outcome": "One saddle was found on the path.", "values": [{"quantity": "barrier", "definition": "The energy of the saddle less that of the adsorbed complex. The path itself starts 0.35 eV above the latter, and no barrier between those two was calculated.", "eV": {"r²SCAN+rVV10": 0.58, "HSE06-D3(BJ)": 0.57, "rev-vdW-DF2": 0.56, "RPBE": 0.67}, "agreement": "The slab's 3 methods with dispersion span 0.02 eV, or 3% of r²SCAN+rVV10's value.", "zero_point_term_to_add_eV": {"r²SCAN+rVV10": -0.01}}, {"quantity": "saddle's energy from the gas", "definition": "The energy of the saddle less that of the reactants apart. It's negative where the saddle lies below the gas's level.", "eV": {"r²SCAN+rVV10": -0.11, "HSE06-D3(BJ)": -0.31, "rev-vdW-DF2": -0.05, "RPBE": 0.79}, "agreement": "The slab's 3 methods with dispersion agree on the sign, and span 0.26 eV, or 236% of r²SCAN+rVV10's value. RPBE, without dispersion, has the opposite sign to r²SCAN+rVV10.", "zero_point_term_to_add_eV": {"r²SCAN+rVV10": 0.0}}, {"quantity": "reverse barrier", "definition": "The energy of the saddle less that of the path's end.", "eV": {"r²SCAN+rVV10": 2.25, "HSE06-D3(BJ)": 2.11, "rev-vdW-DF2": 1.77, "RPBE": 2.05}, "agreement": "The slab's 3 methods with dispersion span 0.48 eV, or 21% of r²SCAN+rVV10's value.", "zero_point_term_to_add_eV": {"r²SCAN+rVV10": -0.03}}, {"quantity": "largest rise", "definition": "Each method's own largest rise from one state to a later one, between the reactants and the products, among the states that it calculated. In r²SCAN+rVV10 it's from the adsorbed complex to the saddle.", "eV": {"r²SCAN+rVV10": 0.58, "HSE06-D3(BJ)": 0.57, "rev-vdW-DF2": 0.56, "RPBE": 0.79}, "agreement": "The slab's 3 methods with dispersion span 0.02 eV, or 3% of r²SCAN+rVV10's value.", "zero_point_term_to_add_eV": {"r²SCAN+rVV10": -0.01}}, {"quantity": "adsorption energy", "definition": "The energy of the adsorbed complex less that of the reactants apart. It's negative where the gas binds, before it reacts. Only places near the reacting sites were searched.", "eV": {"r²SCAN+rVV10": -0.69, "HSE06-D3(BJ)": -0.89, "rev-vdW-DF2": -0.61, "RPBE": 0.12}, "agreement": "The slab's 3 methods with dispersion agree on the sign, and span 0.28 eV, or 41% of r²SCAN+rVV10's value. RPBE, without dispersion, has the opposite sign to r²SCAN+rVV10.", "zero_point_term_to_add_eV": {"r²SCAN+rVV10": 0.01}}, {"quantity": "reaction energy", "definition": "The energy of the path's end less that of the reactants apart. It's negative where the step releases energy. The product is the minimum in which this path ends, relaxed again from a start with unpaired spins, and may not be the lowest.", "eV": {"r²SCAN+rVV10": -2.37, "HSE06-D3(BJ)": -2.42, "rev-vdW-DF2": -1.81, "RPBE": -1.26}, "agreement": "The slab's 3 methods with dispersion agree on the sign, and span 0.61 eV, or 26% of r²SCAN+rVV10's value. RPBE, without dispersion, has the same sign as r²SCAN+rVV10.", "zero_point_term_to_add_eV": {"r²SCAN+rVV10": 0.04}}, {"quantity": "reaction energy to the lowest product found", "definition": "The same equation's energy, to the lowest product of a separate search over sites and conformers, which a learned potential proposed and DFT relaxed. No path to that product was calculated. This case's series take this value. Its route or site, before it relaxed: the two halves go to the two atoms of one dimer. In it Si11 is bonded to Ge146, Si12, Ge23 and Ge27; Si12 is bonded to Ge145, Si11, Ge24 and Ge28; Ge145 is bonded to H151, H152, H150 and Si12; Ge146 is bonded to H149, H147, H148 and Si11.", "eV": {"r²SCAN+rVV10": -2.59, "HSE06-D3(BJ)": -2.74, "rev-vdW-DF2": -2.27, "RPBE": -1.72}, "agreement": "The slab's 3 methods with dispersion agree on the sign, and span 0.47 eV, or 18% of r²SCAN+rVV10's value. RPBE, without dispersion, has the same sign as r²SCAN+rVV10."}], "rate_constants": {"about": "log₁₀ of rates in s⁻¹ over one saddle at one site, by harmonic transition-state theory. Each takes its method's energies, and r²SCAN+rVV10's quantum vibrations of the atoms that the zero-point terms cover, with those under 50 cm⁻¹ raised to that. The spread is that of the methods with dispersion. It isn't the whole error, since tunnelling, other paths, anharmonic motion and the other atoms' entropy are left out. None is given where a barrier is too low for the theory, or from a molecule that the method binds by under 3kT. They haven't been checked against measurements, and aren't rates of growth or etching.", "tables": [{"of": "From the gas over the saddle. It's for a free site and an ideal gas at 1 Torr, and holds while adsorbed molecules mostly desorb again. None is given where they would mostly fill the site.", "rates": [{"celsius": 300, "log10_per_second": {"r²SCAN+rVV10": 1.9, "HSE06-D3(BJ)": 3.7, "rev-vdW-DF2": 1.3, "RPBE": -6.0}, "spread_in_decades": 2.4}, {"celsius": 400, "log10_per_second": {"r²SCAN+rVV10": 1.9, "HSE06-D3(BJ)": 3.4, "rev-vdW-DF2": 1.4, "RPBE": -4.8}, "spread_in_decades": 2.0}, {"celsius": 500, "log10_per_second": {"r²SCAN+rVV10": 1.9, "HSE06-D3(BJ)": 3.2, "rev-vdW-DF2": 1.5, "RPBE": -4.0}, "spread_in_decades": 1.7}]}, {"of": "From the adsorbed complex over the saddle. The molecule can desorb instead, so this doesn't rank gases by how readily they react. ", "rates": [{"celsius": 300, "log10_per_second": {"r²SCAN+rVV10": 7.4, "HSE06-D3(BJ)": 7.5, "rev-vdW-DF2": 7.5, "RPBE": null}, "spread_in_decades": 0.1}, {"celsius": 400, "log10_per_second": {"r²SCAN+rVV10": 8.2, "HSE06-D3(BJ)": 8.2, "rev-vdW-DF2": 8.3, "RPBE": null}, "spread_in_decades": 0.1}, {"celsius": 500, "log10_per_second": {"r²SCAN+rVV10": 8.7, "HSE06-D3(BJ)": 8.8, "rev-vdW-DF2": 8.8, "RPBE": null}, "spread_in_decades": 0.1}]}, {"of": "Backwards from the path's end over the saddle.", "rates": [{"celsius": 300, "log10_per_second": {"r²SCAN+rVV10": -7.0, "HSE06-D3(BJ)": -5.7, "rev-vdW-DF2": -2.7, "RPBE": -5.2}, "spread_in_decades": 4.3}, {"celsius": 400, "log10_per_second": {"r²SCAN+rVV10": -4.1, "HSE06-D3(BJ)": -3.0, "rev-vdW-DF2": -0.4, "RPBE": -2.6}, "spread_in_decades": 3.7}, {"celsius": 500, "log10_per_second": {"r²SCAN+rVV10": -1.9, "HSE06-D3(BJ)": -1.0, "rev-vdW-DF2": 1.3, "RPBE": -0.6}, "spread_in_decades": 3.2}]}]}, "states": {"about": "All of these are r²SCAN+rVV10's, unless a key names another method. An atom's number is its place in the cell, and a bonded neighbour is any atom within about 1.3 times the sum of the covalent radii, which at a saddle can be a mere contact. Energies count from the surface before the step, with any arriving gas far away. An imaginary wavenumber is from DFT's curvature along a direction that the optimiser's model gave, so its size is a lower limit. Stiff vibrations are the harmonic ones above 1300 cm⁻¹, of the atoms around the reacting bonds alone. Bader's charges are left out where their basins were doubtful, and on a slab with covalent bonds between like atoms, where their signs can mislead. Löwdin's are on another scale, and are too positive by the electrons that their orbitals miss, as their mean shows. Atoms' moments are Hirshfeld's. A slab's gap and edges are those of the whole thin slab at its k-points, surface states and underside included, so they aren't the material's own. Those points omit Γ, so they can overstate even the slab's gap, and serve only to compare states. Where a molecule has no bound empty level, its LUMO is a state of its box. The dipole is the whole cell's, and is positive where its positive end is on top.", "in_order": [{"state": "the surface before the step", "is": "a minimum", "bonded_neighbours_Å": {"Si10": "Si9 2.34, Ge22 2.40, Ge26 2.40", "Si11": "Si12 2.34, Ge27 2.45, Ge23 2.45"}, "loewdin_charges_e": {"Si10": 0.26, "Si11": -0.07, "mean of all atoms": 0.03}, "gap_eV": {"r²SCAN+rVV10": 0.48, "HSE06-D3(BJ)": 0.82}, "band_edges_from_the_vacuum_eV": {"r²SCAN+rVV10": {"highest_filled": -5.23, "lowest_empty": -4.75}, "HSE06-D3(BJ)": {"highest_filled": -5.36, "lowest_empty": -4.54}}, "dipole_e_Å": -0.45}, {"state": "the arriving gas", "is": "a molecule of Ge₂H₆", "lengths_Å": {"Ge145–Ge146": 2.4}, "stiff_vibrations_per_cm": [2136, 2141, 2145, 2146, 2155, 2156], "bonded_neighbours_Å": {"Ge145": "H152 1.52, H151 1.52, H150 1.52, Ge146 2.40", "Ge146": "H148 1.52, H149 1.52, H147 1.52, Ge145 2.40"}, "loewdin_charges_e": {"Ge145": 0.28, "Ge146": 0.28, "mean of all atoms": 0.04}, "homo_lumo_gap_eV": {"r²SCAN+rVV10": 6.99, "HSE06-D3(BJ)": 7.16}}, {"state": "the adsorbed complex", "is": "a minimum off the path, the lowest that was found with the gas whole, which may lie at another site", "energy_eV": -0.69, "lengths_Å": {"Ge145–Ge146": 2.41, "H148–Si15": 1.75, "Ge146–Si15": 3.12}, "stiff_vibrations_per_cm": [1661, 2131, 2140, 2158, 2162, 2172], "bonded_neighbours_Å": {"Si15": "H148 1.75, Si16 2.42, Ge31 2.42, Ge27 2.42", "Ge145": "H151 1.52, H150 1.52, H152 1.52, Ge146 2.41", "Ge146": "H149 1.52, H147 1.53, H148 1.63, Ge145 2.41", "H148": "Ge146 1.63, Si15 1.75"}, "loewdin_charges_e": {"Si15": 0.26, "Ge145": 0.3, "Ge146": 0.4, "H148": -0.06, "mean of all atoms": 0.03}, "gap_eV": {"r²SCAN+rVV10": 0.49, "HSE06-D3(BJ)": 0.83}, "dipole_e_Å": 0.0, "other_bonds_since_the_reactants": "Si15–H148 formed"}, {"state": "the path's start", "is": "a minimum", "energy_eV": -0.34, "lengths_Å": {"Ge145–Si10": 3.77, "Ge146–Si11": 3.63, "Ge145–Ge146": 2.41}}, {"state": "the saddle", "is": "a saddle", "energy_eV": -0.11, "lengths_Å": {"Ge145–Si10": 2.72, "Ge146–Si11": 3.16, "Ge145–Ge146": 2.61}, "angles_deg": {"Ge146–Ge145–Si10": 74, "Ge145–Ge146–Si11": 178}, "imaginary_wavenumber_per_cm": 117, "stiff_vibrations_per_cm": [2029, 2122, 2138, 2152, 2187, 2189], "bonded_neighbours_Å": {"Si10": "Ge22 2.43, Ge26 2.43, Ge145 2.72, Si9 2.46", "Si11": "Si12 2.36, Ge23 2.45, Ge27 2.45", "Ge145": "H150 1.52, H152 1.52, H151 1.54, Ge146 2.61, Si10 2.72", "Ge146": "H149 1.51, H148 1.52, H147 1.52, Ge145 2.61"}, "loewdin_charges_e": {"Si10": 0.2, "Si11": -0.08, "Ge145": 0.21, "Ge146": 0.34, "mean of all atoms": 0.03}, "gap_eV": {"r²SCAN+rVV10": 0.43, "HSE06-D3(BJ)": 0.77}, "dipole_e_Å": -0.15}, {"state": "the path's end", "is": "a minimum", "energy_eV": -2.37, "lengths_Å": {"Ge145–Si10": 2.38, "Ge146–Si11": 2.38, "Ge145–Ge146": 4.34}, "stiff_vibrations_per_cm": [2116, 2117, 2128, 2137, 2139, 2140], "bonded_neighbours_Å": {"Si10": "Ge145 2.38, Ge26 2.43, Ge22 2.43, Si9 2.40", "Si11": "Ge146 2.38, Ge23 2.43, Ge27 2.43, Si12 2.38", "Ge145": "H150 1.53, H152 1.53, H151 1.53, Si10 2.38", "Ge146": "H147 1.53, H149 1.53, H148 1.53, Si11 2.38"}, "loewdin_charges_e": {"Si10": 0.08, "Si11": 0.12, "Ge145": 0.25, "Ge146": 0.26, "mean of all atoms": 0.03}, "moments_muB": {"cell": 0.0, "Si12": -0.57, "Si9": 0.57}, "gap_eV": {"r²SCAN+rVV10": 0.56, "HSE06-D3(BJ)": 0.86}, "dipole_e_Å": -0.29}]}, "structures": {"about": "Positions in Å of the reacting groups and the atoms that hold them, with the vacuum along +z. The slab is periodic in its plane, so two bonded atoms may be printed a cell apart. The minima and saddles are r²SCAN+rVV10's.", "the path's start": "Si9 0.69 8.00 15.59; Si10 2.93 8.00 14.86; Si11 8.79 8.00 15.55; Si12 11.00 8.00 14.83; Ge22 3.86 5.91 14.14; Ge23 8.13 6.10 14.15; Ge26 3.86 10.09 14.13; Ge27 8.13 9.90 14.14; Ge145 3.59 8.00 18.57; Ge146 5.80 8.01 17.61; H147 6.56 9.25 18.05; H148 6.56 6.76 18.04; H149 5.73 8.01 16.08; H150 2.81 6.76 18.15; H151 3.72 8.00 20.09; H152 2.81 9.24 18.15", "the saddle": "Si9 0.66 8.00 15.68; Si10 3.06 8.00 15.13; Si11 8.72 8.00 15.50; Si12 10.99 8.00 14.87; Ge22 3.84 5.93 14.12; Ge23 8.13 6.09 14.10; Ge26 3.84 10.07 14.12; Ge27 8.13 9.91 14.10; Ge145 3.45 8.01 17.83; Ge146 5.82 8.01 16.74; H147 6.27 9.30 17.39; H148 6.27 6.71 17.39; H149 5.88 8.01 15.23; H150 2.62 6.73 17.93; H151 4.36 8.01 19.07; H152 2.62 9.28 17.92", "the path's end": "Si9 0.87 8.00 15.24; Si10 3.27 8.02 15.30; Si11 8.88 7.98 15.30; Si12 11.26 8.00 15.19; Ge22 3.88 5.96 14.15; Ge23 8.14 6.03 14.07; Ge26 3.86 10.05 14.11; Ge27 8.12 9.96 14.11; Ge145 3.85 8.26 17.59; Ge146 8.16 7.72 17.55; H147 8.04 9.05 18.29; H148 9.17 6.83 18.27; H149 6.81 7.00 17.57; H150 4.07 6.91 18.27; H151 5.12 9.10 17.72; H152 2.72 9.00 18.31"}, "notes_on_the_results": {"doubts": ["A further relaxation, which began with an unpaired electron on each lone dangling bond, lowered the path's end by 0.32 eV in r²SCAN+rVV10, and the values use that form. The way to it wasn't calculated, and any other state with two such bonds may be too high by about as much."]}, "run_times": ["relaxations with the learned potential PET-MAD and D3(BJ) (144 atoms): 96 s on 8 vCPUs (AMD EPYC).", "r²SCAN+rVV10 relaxation in our DFT code, with the learned potential PET-MAD choosing the steps, 14 runs (144 to 154 atoms): 170 to 2,011 s each on 16 vCPUs (AMD EPYC, AMD EPYC 9755, Intel Xeon).", "r²SCAN+rVV10 single point in our DFT code, with a search for lower electronic states, 16 runs (144 to 152 atoms): 403 to 1,689 s each on 16 vCPUs (AMD EPYC, Intel Xeon).", "search for the step's paths with the learned potential PET-MAD and D3(BJ) (152 atoms): 7,728 s on 16 vCPUs (Intel Xeon).", "r²SCAN+rVV10 relaxation of a molecule in our DFT code, with the learned potential PET-MAD choosing the steps (8 atoms): 21 s on 8 vCPUs (AMD EPYC).", "r²SCAN+rVV10 single point of a molecule in our DFT code, with a search for lower electronic states (8 atoms): 20 s on 8 vCPUs (AMD EPYC).", "r²SCAN+rVV10 search for saddles and their ends in our DFT code, with the learned potential PET-MAD choosing the steps (152 atoms): 2,619 s on 16 vCPUs (AMD EPYC).", "rev-vdW-DF2 single point of a molecule in our DFT code, with a search for lower electronic states (8 atoms): 14 s on 8 vCPUs (AMD EPYC).", "RPBE single point of a molecule in our DFT code, with a search for lower electronic states (8 atoms): 6 s on 8 vCPUs (AMD EPYC).", "HSE06-D3(BJ) single point of a molecule in our DFT code, with a search for lower electronic states (8 atoms): 18 s on 8 vCPUs (AMD EPYC).", "rev-vdW-DF2 single point in our DFT code, with a search for lower electronic states, 2 runs (144 to 152 atoms): 136 to 179 s each on 16 vCPUs (AMD EPYC).", "RPBE single point in our DFT code, with a search for lower electronic states, 2 runs (144 to 152 atoms): 188 to 214 s each on 16 vCPUs (AMD EPYC).", "HSE06-D3(BJ) single point in our DFT code, with a search for lower electronic states (144 atoms): 37 s on one H200.", "rev-vdW-DF2 single points on 3 structures in our DFT code, with a search for lower electronic states (152 atoms): 662 s on 16 vCPUs (AMD EPYC).", "RPBE single points on 3 structures in our DFT code, with a search for lower electronic states (152 atoms): 1,362 s on 16 vCPUs (Intel Xeon).", "HSE06-D3(BJ) single points on 3 structures in our DFT code, with a search for lower electronic states (152 atoms): 5,312 s on 32 vCPUs (AMD EPYC 9755).", "r²SCAN+rVV10 force constants by finite differences in our DFT code, 4 runs (144 to 152 atoms): 1,116 to 16,532 s each on 16 vCPUs (AMD EPYC, Intel Xeon).", "r²SCAN+rVV10 force constants by finite differences in our DFT code (8 atoms): 106 s on 8 vCPUs (AMD EPYC).", "search for the lowest product with the learned potential PET-MAD and D3(BJ) (152 atoms): 465 s on 16 vCPUs (AMD EPYC).", "a run of our DFT code that needed more memory (152 atoms): 906 s on 16 vCPUs (AMD EPYC 9755).", "HSE06-D3(BJ) single point in our DFT code, with a search for lower electronic states (152 atoms): 790 s on 32 vCPUs (AMD EPYC)."]}